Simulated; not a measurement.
{"formula": "BiAs3S6", "space_group": "P2_1/m", "property": "surface energy and band edges", "of": {"face": "(0 0 1)", "terminations": ["S, with As at 0.69 Å and S at 0.80 Å beneath it as cut", "S, with As at 0.67 Å, S at 1.35 Å and As at 1.85 Å beneath it as cut"]}, "method": {"name": "r²SCAN+rVV10 on a slab, with HSE06 for the band edges that are marked so", "program": "dft", "known_error": "In our tests on ten faces, ionisation energies were on average 0.4 eV off in HSE06 and 0.8 in r²SCAN, and up to 1.1 and 1.7 too low (MgO), and seven faces' affinities 0.3 and 0.4 eV off on average, and up to 0.9 and 1.2; the surface energy is untested."}, "notes": ["The band edges are the crystal's own, and leave out the face's states in the gap, which either side may hold.", "Layers, chains or molecules can stay where the learned potential left them, with forces under the limit, so the outer atoms' moves are unsure.", "The cut breaks no bond between nearest neighbours.", "The slab's two sides differ, so its energy and stress are their means, and any pair of numbers is in the order of the terminations.", "The slab is bare and stoichiometric. A learned potential (PET-OMat) chose its cut and starting positions, from which r²SCAN+rVV10 relaxed it, with its middle held. A reconstruction may have been missed."], "caution": "The crystal's structure or ground state is in some doubt; see the notes after the results.", "structure": {"cell": {"a": 11.305, "b": 3.684, "c": 11.521, "beta": 108.84}, "sites": [["Bi", "2e", 0.1751, 0.25, 0.0098], ["As", "2e", 0.3634, 0.25, 0.4468], ["As", "2e", 0.6052, 0.25, 0.1347], ["As", "2e", 0.9177, 0.25, 0.6611], ["S", "2e", 0.1402, 0.25, 0.4805], ["S", "2e", 0.2471, 0.25, 0.8016], ["S", "2e", 0.5612, 0.25, 0.4012], ["S", "2e", 0.603, 0.25, 0.9392], ["S", "2e", 0.7458, 0.25, 0.7227], ["S", "2e", 0.9775, 0.25, 0.1246]], "relaxed_in": "r²SCAN+rVV10", "starting_structure": "a calculated one from the Alexandria database", "slab": {"atoms": 40, "thickness_A": 21.8, "surface_cell": {"a": 3.68, "b": 11.31, "gamma": 90.0}}}, "values": {"mean_surface_energy_J_per_m2": 0.23, "ionisation_energy_eV": [5.35, 5.47], "electron_affinity_eV": [4.36, 4.48], "ionisation_energy_hse06_eV": [5.59, 5.69], "electron_affinity_hse06_eV": [4.18, 4.29], "empty_surface_states_below_conduction_bottom_eV": 0.39, "mean_tensile_surface_stress_averaged_over_directions_N_per_m": 0.1, "outer_atoms_move_out_from_slab_middle_A": [{"S": 0.15}, {"S": -0.15}]}, "ground_state": {"method": "r²SCAN+rVV10", "program": "dft", "energy_above_hull_meV_per_atom": 59, "magnetic_order": "none"}, "notes_on_the_results": {"notes": ["The values leave out spin–orbit coupling, which takes the crystal's gap from 0.99 to 0.90 eV, and can move both band edges.", "The remaining notes are on the crystal's structure and ground state.", "Spin–orbit coupling narrows the gap in r²SCAN+rVV10 little, if at all. In our tests on such compounds of Pb, Bi or Po, that gap was typically 20 to 30% narrower than HSE06's, which may itself be too wide."]}, "run_times": {"this_property": ["The learned potential PET-OMat, first guess at the structure, which DFT may not use (20 atoms): 12 s on 4 vCPUs (AMD EPYC).", "The learned potential PET-OMat, screening and relaxations of candidate slabs, 3 runs (at most 128 atoms): from 3.4 min (1 face) to 10 min (13 faces) on 16 vCPUs (AMD EPYC), summing to 18 min.", "r²SCAN+rVV10 single point, 11 runs: from 11 s (20 atoms, 96 k-points) to 42 s (60 atoms, 24 k-points, cell with vacuum) on 16 vCPUs (AMD EPYC), summing to 3.7 min.", "r²SCAN+rVV10 single point, 3 runs (20 atoms): from 14 s (30 k-points) to 21 s (10 k-points, cell with vacuum) on 4 vCPUs (AMD EPYC), summing to 53 s.", "r²SCAN+rVV10 relaxation in a fixed cell, 6 runs (cell with vacuum): from 25 s (20 atoms, 10 k-points, 8 steps) to 58 s (40 atoms, 12 k-points, 10 steps) on 16 vCPUs (AMD EPYC), summing to 4.1 min.", "r²SCAN+rVV10 single point with band energies, 3 runs (cell with vacuum): from 50 s (40 atoms, 24 k-points, bands at 21 k-points) to 74 s (60 atoms, 24 k-points, bands at 21 k-points) on 16 vCPUs (AMD EPYC), summing to 3.0 min.", "r²SCAN+rVV10 single point with band energies, 2 runs (20 atoms, bands at 1 k-point): 12 s (18 k-points) and 16 s (32 k-points) on 4 vCPUs (AMD EPYC).", "HSE06 single point with band energies (20 atoms, 32 k-points, bands at 2 k-points): 33 s on 32 vCPUs (AMD EPYC).", "HSE06 single point, 3 runs (cell with vacuum): from 39 s (20 atoms, 10 k-points) to 2.2 min (40 atoms, 10 k-points) on 16 vCPUs (AMD EPYC), summing to 4.7 min.", "Together these used 9.3 vCPU-hours.", "These runs were for 3 cuts of its faces together."]}}